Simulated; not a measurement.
{"formula": "Ca2Ga3Al4Ge", "space_group": "P-4m2", "property": "orbital make-up of the electronic states", "method": {"name": "r²SCAN, with Löwdin's projections of the states", "program": "our DFT code", "known_error": "In our tests on 61 crystals, our DFT code and VASP agreed within 0.05 eV on a centre and 1 point on a share nine times in ten, but another choice of orbitals often changes a share by 10 to 60% of itself, and typically moves a centre by 0.1 eV, or by 0.3 for an early metal's d and 0.7 for a metal's p."}, "notes": ["Our DFT code projects the states on free atoms' orbitals, made orthogonal by Löwdin's method, and our own script averages over energy, so counts and shares are approximate.", "A shell's centre is the mean energy of the middle 80% of its filled states, over all its element's atoms, and its marks are the means around their 10% and 90% points. Its count includes its share of the bonds, so a formally empty shell has one too.", "Energies are from the Fermi level, and states are counted down to −17 eV. A shell may have gaps between its marks, so its centre is a mean and needn't be a level. Weight in a distant band can pull a mark far out, and the centre too.", "Densities of states are of both spins, and are converged to about 5%, except beside narrow peaks and in dips. Those at the Fermi level are averaged over about 0.1 eV, so beside a steep edge they take in its tail.", "The rest of the states lies in shells that aren't named, such as most elements' outer s, or in no orbital, as between the atoms. Most metals' empty p shells aren't projected on, so their neighbours' counts and shares take in part of that weight.", "The empty d shell of Ca is projected on for the shares, and not for the counts.", "The d shell of Ca is wide enough to take in part of the neighbours' states, so its weight at the Fermi level can be too high."], "values": {"filled_shells": {"Ga 4s": {"electrons_per_atom": 1.1, "centre_eV": -6.99, "lower_mark_eV": -9.8, "upper_mark_eV": -2.5}, "Ga 4p": {"electrons_per_atom": 2.6, "centre_eV": -3.28, "lower_mark_eV": -7.3, "upper_mark_eV": -0.8}, "Al 3p": {"electrons_per_atom": 2.2, "centre_eV": -4.08, "lower_mark_eV": -8.9, "upper_mark_eV": -1.1}, "Ge 4s": {"electrons_per_atom": 1.4, "centre_eV": -8.62, "lower_mark_eV": -11.3, "upper_mark_eV": -2.1}, "Ge 4p": {"electrons_per_atom": 2.9, "centre_eV": -3.82, "lower_mark_eV": -7.6, "upper_mark_eV": -1.2}}, "states_at_the_fermi_level_per_eV_per_atom": 0.2, "mean_states_per_eV_per_atom_in_ranges_from_the_fermi_level": {"−1.5 to 0 eV": 0.28, "−0.3 to 0 eV": 0.25, "0 to 0.3 eV": 0.19, "0 to 1.5 eV": 0.43}, "shares_at_the_fermi_level_percent": {"Ga 4p": 29, "Al 3p": 22, "Ca 3d": 13, "Ge 4p": 9, "Ga 4s": 7, "Ge 4s": 4, "the rest": 16}, "states_at_the_fermi_level_per_eV_per_atom_of_its_element": {"Ca 3d": 0.13, "Ga 4s": 0.046, "Ga 4p": 0.2, "Al 3p": 0.11, "Ge 4s": 0.079, "Ge 4p": 0.18}}, "structure": {"cell": {"a": 4.386, "c": 10.568}, "sites": [["Ca", "2g", 0, 0.5, 0.2453], ["Ga", "1a", 0, 0, 0], ["Ga", "2g", 0, 0.5, 0.6362], ["Al", "1c", 0.5, 0.5, 0.5], ["Al", "1d", 0, 0, 0.5], ["Al", "2g", 0, 0.5, 0.8705], ["Ge", "1b", 0.5, 0.5, 0]], "relaxed_in": "r²SCAN", "starting_structure": "a calculated one from the Alexandria database"}, "ground_state": {"method": "r²SCAN", "program": "our DFT code", "energy_above_hull_meV_per_atom": 94, "magnetic_order": "none"}, "notes_on_the_results": {"notes": ["Within 1.5 eV of the Fermi level the density of states, per eV and atom and averaged over about 0.1 eV, is highest (0.58) at the upper end of that range. Within 1.5 eV of the Fermi level it is lowest (0.18) at +0.10 eV."]}, "run_times": {"this_property": ["Our DFT code, r²SCAN single point with density of states, 2 runs (10 atoms, 256 k-points, 1,575-point k-mesh for the density of states): 19 to 25 s each on 16 vCPUs (AMD EPYC).", "Of these, the runs added for the analysis of the shells (methods run: r²SCAN) used 5.1 vCPU-minutes.", "Of these, the runs added for the analysis of the Fermi level (methods run: r²SCAN) used 6.7 vCPU-minutes.", "A calculation may also rest on runs that weren't added for it."]}}